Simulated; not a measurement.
{"subject": "MgZnO₂ with Zr on 12.5% of the Zn sites (2.6×10²¹ cm⁻³)", "series": ["Dopants on 12.5% of the Zn sites of MgZnO₂ (2.6×10²¹ cm⁻³)", "Zr on Zn in MgZnO₂"], "host": {"name": "MgZnO₂", "space_group": "Pmc2_1", "conventional_vectors_ang": {"a": [-3.265, 0.0, 0.0], "b": [0.0, 5.614, 0.0], "c": [0.0, 0.0, -5.153]}, "about": "Its lattice was relaxed beforehand in our DFT code, with r²SCAN. It's an ordered model of an alloy whose real crystals are usually disordered.", "conduction_edge_at": "Γ", "valence_edge_at": "Γ"}, "cell": {"about": "One neutral dopant in a periodic cell with the undoped lattice, so the dopants form an ordered array, all of them substitutional, with no pairs, clusters or compensating defects. It doesn't show whether so much can be dissolved, or how much of it would be active in a real sample. In particular, one neutral dopant can't form a negative DX centre by taking another's electron.", "formula": "Mg8Zn7O16Zr", "nearest_dopants_apart_ang": 7.6, "vectors_ang": [[0.0, -5.614, 5.153], [0.0, 5.614, 5.153], [-6.529, 0.0, -5.153]]}, "structure": {"method": "r²SCAN in VASP 6.6.1 (our patched build), on a k-mesh of 4×4×4, shifted off Γ, with our own optimiser. PBEsol first relaxed 6 starts with no symmetry in a cell of 64 atoms: the dopant on its site, with its neighbours moved out or in, with a bond broken in either of two ways, and shaken. r²SCAN then relaxed the lowest few there, each with the symmetry that it nearly had, and the best once more with no symmetry and a bond stretched. That search was repeated in a cell of 32 atoms, where free electrons cost more, and its best form, if new, was tried too. The lowest, and up to five others that might be lower at this concentration, were then relaxed in this cell. A form with less symmetry is taken only if it's lower by about 0.03 eV. In r²SCAN, a dopant whose valence differs from the replaced atom's began with a moment, and unless one is given lost it, or was lower without it. A hybrid's own relaxation, which wasn't run, might trap a carrier that this leaves free.", "known_error": "The search can miss a lower form for a dopant with two or more spare electrons. ", "site": "Zn site, beside 4 O", "point_group": "m", "keeps_the_site's_symmetry": true, "dopant's_move_ang": 0.29, "bonds_ang": ["O 1.973", "O 2.043", "O 2.043", "O 2.122", "O 2.149"], "the_replaced_atom's_bonds_ang": ["O 1.972", "O 1.983", "O 1.983", "O 1.991"], "atoms_near_the_dopant_ang": ["Zr 0.000 0.000 0.000", "O 0.000 1.966 0.169", "O -1.895 -0.746 0.164", "O 1.895 -0.746 0.164", "O 0.000 -0.005 2.122", "O 0.000 0.146 -2.144", "O 0.000 -2.392 0.736", "Mg 1.698 -0.973 2.185", "Mg -1.698 -0.973 2.185", "Mg 1.635 -2.698 -0.278", "Mg -1.635 -2.698 -0.278", "Mg -1.632 -0.787 -2.803", "Mg 1.632 -0.787 -2.803", "Mg -1.649 2.939 -0.179", "Mg 1.649 2.939 -0.179", "Zn 0.000 1.764 2.957", "Zn 0.000 2.112 -2.754", "Zn -3.517 0.214 -0.347", "Zn 3.516 0.214 -0.347"], "notes": ["Here the host is distorted throughout the cell, which changes its bands too."]}, "lattice_strain": {"method": "r²SCAN in VASP 6.6.1 (our patched build): the doped cell's stress, less the undoped cell's and corrected for the plane waves' cutoff and the forces left on its atoms, over the host's stiffness. This is the strain that would free the cell, to first order, averaged over the dopant's orientations. It includes the free carriers' own effect. The bands below are at the undoped lattice, and the gap's further change is the undoped host's under this strain, in r²SCAN.", "known_error": "Against measured lattices, for 17 dopants in Si, Ge, diamond, GaAs, GaSb and two oxides, the median error in the strain over the dopants' density was 0.25 Å³, or 9%, with every sign right, which passed our check. In those oxides, Nb's in SrTiO₃ was 1% too large, and Sn's in In₂O₃ 37% too small. It has no layered host.", "mean_linear_strain_percent": 0.895, "by_axis_percent": {"along a": 0.768, "along b": 0.597, "along c": 1.319}, "linear_strain_over_the_dopants'_density_ang3": 3.38, "gap's_further_change_eV": -0.091}, "bands": {"method": "Each method is a self-consistent run in VASP 6.6.1 (our patched build) on the structure above, with a Gaussian smearing of 0.08 eV and no spin–orbit coupling. Our own script unfolds its orbitals by projecting them on the host's Bloch states. A doped cell's band edge is where most of the weight of the host's edge state has gone, so the dopant's own states may lie in the gap beyond it. Where the dopant splits degenerate states, an edge or valley is the mean of those that fold onto one k-point of the cell. Changes are from the same cell with no dopant, and an edge's own shift is against the mean potential at the cores of the host's atoms beyond the dopant's neighbours. A share on an atom is that of the weight within all the atoms' spheres. Carriers count as free where over half of their orbital (or 35%, if that gives a whole number of them) lies on the host's few states nearest the edge, or nearly all on its nearest dozen, and the edge itself holds some. Two filled orbitals that share one such state evenly count as one. The plane waves reach 430 eV, with the PAW files Mg_GW, O_GW, Zn_GW and Zr_sv. Levels are from the doped cell's valence edge, and their ranges are over the k-points that were run. The dopant's own are the states with over a quarter of their weight on it, within the energies that were looked at. For these levels, an edge that isn't well defined is taken as the undoped cell's, aligned by the potential at the cores, or, in a cell with no free carriers or partly filled band, as its lowest empty level, if that is higher.", "known_error": "Which of a dopant's carriers are bound, and its own levels, weren't checked against measurements, and one dopant in a cell can't be a mixture of charge states. Mo on 6.25% of In₂O₃'s In sites has no free electrons here in HSE06, though measured Mo-doped films have 2 to 5×10²⁰ cm⁻³. In our tests on F in ZnO and Al in Si, a cutoff of 620 eV with finer grids moved the meta-GGAs' change of gap, Fermi level and mass by at most 1%. For Al in 54 atoms of Si, a finer k-mesh moved HSE06's by 3%, 1% and under 1%. The array's shape matters. For 147 dopants in two shapes of cell, scaled to one concentration, r²SCAN's change of gap differed by a median of 0.012 eV (28% of it), and for one in ten by over 0.04 eV, or more than its own size.", "HSE06, a screened hybrid": {"k_mesh": "3×3×3, through Γ", "spin": "It was run without spin.", "outcome": "It gives no free carriers.", "undoped_gap_eV": 3.845, "conduction_edge": {"note": "It isn't well defined, since the dopant spreads its weight over levels that lie well apart.", "split_between": [{"shift_eV": -1.984, "weight_percent": 31}, {"shift_eV": 1.266, "weight_percent": 48}]}, "valence_edge": {"note": "It isn't well defined, since the dopant spreads its weight over levels that lie well apart.", "split_between": [{"shift_eV": -0.508, "weight_percent": 17}, {"shift_eV": -0.05, "weight_percent": 43}]}, "gap_between_the_cell's_filled_and_empty_bands_at_the_k_points_run_eV": 2.568, "impurity_bands_in_the_gap": [{"mean_eV": 2.39, "range_eV": [1.86, 2.54], "filled_percent": 100, "on_the_dopant_percent": 2, "on_its_neighbours_percent": 2, "can_hold_electrons": 2}], "dopant's_own_levels": [{"shell": "d", "lies": "in the conduction band", "mean_eV": 6.83, "range_eV": [6.0, 7.67], "filled_percent": 0, "on_the_dopant_percent": 57}], "energies_looked_at_eV": [-1.4, 8.6]}, "r²SCAN, a meta-GGA": {"k_mesh": "6×6×6, shifted off Γ", "spin": "It was run without spin.", "outcome": "It gives no free carriers.", "undoped_gap_eV": 2.657, "conduction_edge": {"note": "It isn't well defined, since the dopant spreads its weight over levels that lie well apart.", "split_between": [{"shift_eV": -1.354, "weight_percent": 34}, {"shift_eV": 1.294, "weight_percent": 45}]}, "valence_edge": {"note": "It isn't well defined, since the dopant spreads its weight over levels that lie well apart.", "split_between": [{"shift_eV": -0.491, "weight_percent": 13}, {"shift_eV": -0.067, "weight_percent": 44}]}, "gap_between_the_cell's_filled_and_empty_bands_at_the_k_points_run_eV": 1.914, "impurity_bands_in_the_gap": [{"mean_eV": 1.83, "range_eV": [1.3, 2.04], "filled_percent": 100, "on_the_dopant_percent": 2, "on_its_neighbours_percent": 2, "can_hold_electrons": 2}], "dopant's_own_levels": [{"shell": "d", "lies": "in the conduction band", "mean_eV": 5.8, "range_eV": [4.57, 9.03], "filled_percent": 0, "on_the_dopant_percent": 53}], "energies_looked_at_eV": [-1.3, 7.5]}, "TASK, a meta-GGA made for band gaps": {"k_mesh": "6×6×6, shifted off Γ", "spin": "It was run without spin.", "outcome": "It gives no free carriers.", "undoped_gap_eV": 3.776, "conduction_edge": {"note": "It isn't well defined, since the dopant spreads its weight over levels that lie well apart.", "split_between": [{"shift_eV": -2.21, "weight_percent": 25}, {"shift_eV": 1.156, "weight_percent": 48}, {"shift_eV": 2.163, "weight_percent": 8}]}, "valence_edge": {"note": "It isn't well defined, since the dopant spreads its weight over levels that lie well apart.", "split_between": [{"shift_eV": -0.503, "weight_percent": 12}, {"shift_eV": -0.064, "weight_percent": 44}]}, "gap_between_the_cell's_filled_and_empty_bands_at_the_k_points_run_eV": 2.765, "impurity_bands_in_the_gap": [{"mean_eV": 1.98, "range_eV": [1.57, 2.17], "filled_percent": 100, "on_the_dopant_percent": 2, "on_its_neighbours_percent": 2, "can_hold_electrons": 2}], "dopant's_own_levels": [{"shell": "d", "lies": "in the conduction band", "mean_eV": 6.17, "range_eV": [5.17, 7.16], "filled_percent": 0, "on_the_dopant_percent": 59}], "energies_looked_at_eV": [-1.3, 8.4]}, "LAK, a meta-GGA made for gaps and bonding": {"k_mesh": "6×6×6, shifted off Γ", "spin": "It was run without spin.", "outcome": "It gives no free carriers.", "undoped_gap_eV": 2.852, "conduction_edge": {"note": "It isn't well defined, since the dopant spreads its weight over levels that lie well apart.", "split_between": [{"shift_eV": -1.468, "weight_percent": 32}, {"shift_eV": 1.263, "weight_percent": 46}]}, "valence_edge": {"note": "It isn't well defined, since the dopant spreads its weight over levels that lie well apart.", "split_between": [{"shift_eV": -0.483, "weight_percent": 12}, {"shift_eV": -0.066, "weight_percent": 45}]}, "gap_between_the_cell's_filled_and_empty_bands_at_the_k_points_run_eV": 2.029, "impurity_bands_in_the_gap": [{"mean_eV": 1.89, "range_eV": [1.38, 2.09], "filled_percent": 100, "on_the_dopant_percent": 2, "on_its_neighbours_percent": 2, "can_hold_electrons": 2}], "dopant's_own_levels": [{"shell": "d", "lies": "in the conduction band", "mean_eV": 5.61, "range_eV": [4.74, 6.52], "filled_percent": 0, "on_the_dopant_percent": 57}], "energies_looked_at_eV": [-1.2, 7.6]}, "agreement": "The methods agree on the number of free carriers."}, "run_times": ["PBEsol relaxation of a doped cell in VASP, 12 runs (32 to 64 atoms): 222 to 1,746 s each on 8 vCPUs (AMD EPYC, Intel Xeon).", "r²SCAN relaxation of a doped cell in VASP, 9 runs (32 to 64 atoms): 584 to 9,493 s each on 32 vCPUs (AMD EPYC, Intel Xeon).", "r²SCAN bands of the doped cell in VASP (32 atoms): 478 s on 32 vCPUs (Intel Xeon).", "r²SCAN stress of the doped cell in VASP (32 atoms): 499 s on 32 vCPUs (AMD EPYC).", "r²SCAN stress of the undoped cell in VASP (32 atoms): 444 s on 32 vCPUs (AMD EPYC).", "r²SCAN bands of the undoped cell in VASP (32 atoms): 404 s on 32 vCPUs (AMD EPYC).", "TASK bands of the doped cell in VASP (32 atoms): 394 s on 32 vCPUs (Intel Xeon).", "TASK bands of the undoped cell in VASP (32 atoms): 360 s on 32 vCPUs (AMD EPYC).", "LAK bands of the doped cell in VASP (32 atoms): 466 s on 32 vCPUs (AMD EPYC).", "LAK bands of the undoped cell in VASP (32 atoms): 574 s on 32 vCPUs (Intel Xeon).", "HSE06 bands of the doped cell in VASP (32 atoms): 2,722 s on 32 vCPUs (Intel Xeon).", "HSE06 bands of the undoped cell in VASP (32 atoms): 1,768 s on 32 vCPUs (Intel Xeon)."]}